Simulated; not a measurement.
{"fragment": "CH3OH", "formula": "CH4O", "face": "Ir(211)", "about": "Part of a network of reactions for the thermal atomic layer deposition of Ir on itself. The slab was cut from the crystal at rev-vdW-DF2's lattice (a = 3.859 Å), and is 8.5 Å thick, with its lowest 50% of atoms held. It has (111) terraces three atoms wide, between (100) steps. In rev-vdW-DF2's tests of this slab with Cl, CO and an adatom, a finer k-mesh than the energies' moved an energy of adsorption by up to 0.008 eV (0.4%), a wider cell (where the site was the same) by 0.009 eV (0.5%), and more held layers by 0.02 eV (1.2%), where the percentages are of those energies' mean size.", "method": "Plane-wave PAW DFT. rev-vdW-DF2 made the structures and vibrations, from starts that learned potentials proposed, and r²SCAN+rVV10, optB88-vdW and RPBE are single points on those structures. optB88-vdW is close kin to rev-vdW-DF2, so their agreement shows little, and RPBE has no dispersion, so it binds large fragments too weakly. A star marks what is adsorbed. Each fragment is alone in its cell on a clean face, where a film that grows is crowded and rough. Energies are electronic, with no zero-point energy unless they say so. The slab is Ir72, with its lowest 36 atoms held, in a cell of 1.09 nm² by 25 Å, with a dipole correction. Its k-mesh is 2×2 shifted for structures and 3×3 shifted for energies, which are extrapolated from a Gaussian smearing of 0.2 eV. Each energy had a search for lower electronic states. rev-vdW-DF2's also tested for a magnet, and the other methods have spin only where it found one. Free molecules and solids were relaxed in rev-vdW-DF2 too, in cells and meshes of their own, and each method has one cutoff for them and the slab. Atoms count as bonded within 1.22 times the sum of their covalent radii plus 0.1 Å, and hollows of different stacking aren't told apart. Wavenumbers are with the slab held still, so by the reduced mass the stretch of a bond to one of its atoms is too low, by up to about half where that atom is much the lighter.", "search": "The learned potential PET-MAD relaxed 40 starts, which were made by docking it at random sites. It then tried 16 changes to the lowest. Another learned potential relaxed 96 more starts. DFT relaxed 5 of the proposed structures.", "known_errors": ["Against 9 binding energies of H, O and small molecules on Ru, Rh and Ir, derived from measurements, the mean absolute error was 0.33 eV (29% of the mean size) in rev-vdW-DF2, 0.49 (43%) in r²SCAN+rVV10, 0.33 (29%) in optB88-vdW and 0.29 (25%) in RPBE. In rev-vdW-DF2, all of them were too strong. RPBE's error is mostly that of NH₃ and two alkanes, which it binds too weakly or not at all. In rev-vdW-DF2, 7 differences between them of over 0.2 eV (0.61 on average) were 25% off, and 100% had the right sign. So rev-vdW-DF2 missed our pass mark (0.2 eV and 25%, with differences under 50% off and 85% right in sign). Trends between faces are barely tested. No measured case had a halogen, a precursor or a large ligand, or was on Mo or a compound.", "A random 75 early fragments were searched again, about three times as hard and from another seed. In rev-vdW-DF2 that found a state over 0.1 eV lower (3% of a mean formation energy) in 6 of them, by at most 0.8 eV. The larger ones among them had had about 50 to 65 starts on PET-MAD, where later ones have 112."], "adsorption_energy_eV": {"reaction": "CH3OH(g) → CH3OH*", "rev-vdW-DF2": -0.92, "r²SCAN+rVV10": -1.11, "optB88-vdW": -0.93, "RPBE": -0.27, "range": "0.84 eV, 104% of their mean size (0.19 eV without RPBE)", "signs": "agree"}, "formation_energy_eV": {"reaction": "CH4(g) + H2O(g) → CH3OH* + H2(g)", "rev-vdW-DF2": 0.26, "r²SCAN+rVV10": 0.17, "optB88-vdW": 0.22, "RPBE": 1.02, "range": "0.85 eV, 204% of their mean size (0.09 eV without RPBE)", "signs": "agree"}, "desorption": {"about": "Whole, by detailed balance with an ideal gas, assuming that every collision sticks with no barrier, on 15 sites a nm². It may react sooner. The adsorbate's atoms vibrate harmonically on a rigid slab, with imaginary modes and those under 50 cm⁻¹ raised to that, which understates the entropy of what is loosely bound.", "°C": [200, 300, 400], "rev-vdW-DF2_zero_point_change_on_adsorbing_eV": 0.05, "free_energy_of_adsorption_at_10_Pa_eV": {"rev-vdW-DF2": [0.27, 0.51, 0.74], "r²SCAN+rVV10": [0.08, 0.31, 0.54], "optB88-vdW": [0.26, 0.49, 0.72]}, "log10_rate_constant_per_s": {"rev-vdW-DF2": [7.1, 8.6, 9.6], "r²SCAN+rVV10": [5.0, 6.8, 8.1], "optB88-vdW": [6.9, 8.4, 9.5], "range": [2.1, 1.8, 1.5]}, "unbound_at_this_structure_or_too_weakly_bound_for_a_rate_in": ["RPBE"]}, "in_rev-vdW-DF2": {"bonded": "O to 1 Ir", "bonds_to_the_slab_Å": {"O5–Ir(s)": [2.21]}, "own_bonds_Å": {"C1–H2": 1.1, "C1–H3": 1.09, "C1–H4": 1.1, "C1–O5": 1.46, "O5–H6": 0.99}, "bader_charge_e": 0.09, "bader_charges_e": {"C1": 0.42, "H2": 0.04, "H3": 0.04, "H4": 0.05, "O5": -1.03, "H6": 0.57}, "work_function_eV": {"clean": 5.53, "with_it": 4.89}, "d_band_centre_of_the_bonded_atoms_when_clean_eV": -1.9, "largest_move_of_a_slab_atom_Å": 0.07, "wavenumbers_cm-1": "57 72 75 172 180 290 573 937 1058 1126 1308 1408 1425 1435 2936 3017 3061 3432", "poses_and_their_eV_above_it_on_the_structures_mesh": [["O to 1 Ir", 0.0], ["O to 1 Ir", 0.07]], "structure_Å": "C1 0.00 0.00 2.51; H2 0.67 0.28 3.33; H3 -0.97 -0.33 2.90; H4 -0.14 0.84 1.81; O5 0.58 -1.14 1.82; H6 1.43 -0.87 1.41; Ir(s) -0.43 -2.02 0.05"}, "run_times": ["a search for a fragment's poses with the learned potential PET-MAD (78 atoms): 302 s on 16 vCPUs (Intel Xeon).", "relaxations with a learned potential, and not DFT (78 atoms): 6 s on one shared H100.", "rev-vdW-DF2 relaxation of a slab, 6 runs (72 to 78 atoms): 37 to 479 s each on 16 vCPUs (AMD EPYC).", "rev-vdW-DF2 single point on a slab, with a search for lower electronic states, 3 runs (72 to 78 atoms): 23 to 455 s each on 16 vCPUs (AMD EPYC, Intel Xeon).", "r²SCAN+rVV10 single point on a slab, with a search for lower electronic states, 2 runs (72 to 78 atoms): 120 to 1,036 s each on 16 vCPUs (AMD EPYC, Intel Xeon).", "optB88-vdW single point on a slab, with a search for lower electronic states, 2 runs (72 to 78 atoms): 48 to 199 s each on 16 vCPUs (AMD EPYC, Intel Xeon).", "RPBE single point on a slab, with a search for lower electronic states, 2 runs (72 to 78 atoms): 37 to 83 s each on 16 vCPUs (AMD EPYC, Intel Xeon).", "rev-vdW-DF2 force constants of an adsorbate by finite differences in the DFT code (78 atoms): 853 s on 16 vCPUs (AMD EPYC)."]}